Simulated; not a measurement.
{"formula": "GaS", "space_group": "P6_3/mmc", "property": "relaxed structure and ground state", "method": {"name": "r²SCAN-L", "program": "VASP 6.6.1", "in_general": "The crystal is relaxed with density functional theory in VASP, a plane-wave PAW code, using r²SCAN-L, a meta-GGA functional that takes the density's Laplacian in place of the orbitals' kinetic energy, with spin. DFT starts from a learned potential's guess (PET-MAD or PET-OMat) where that lies near the starting structure, and from the starting structure too where the guess goes far. A few collinear magnetic orders are tried wherever a moment survives, and the relaxation keeps the starting symmetry unless such an order lowers it. All this is at 0 K, for perfectly ordered crystals, without zero-point energy, spin–orbit coupling, a Hubbard U or long-range dispersion forces. VASP gives the energies, forces and stresses, and our own optimiser moves the atoms and the cell, with the stress corrected for the finite cutoff. With moments it converges badly in VASP at these settings. In our tests on 16 small magnets a tenth of its runs failed, and only four crystals had a result after four or more hours on 16 CPUs. Four elements that it doesn't take here converged in it to energies that seem too low by over 0.1 eV per atom, and a compound could do the same.", "caveats": ["In our tests this functional took one or more elements, which it isn't run on, to energies that seem too low by over 0.1 eV per atom. A compound could do the same."]}, "structure": {"cell": {"a": 3.606, "c": 16.305}, "sites": [["Ga", "4f", "1/3", "2/3", 0.1748], ["S", "4f", "1/3", "2/3", 0.6089]], "relaxed_in": "r²SCAN-L", "starting_structure": "a measured one from the Crystallography Open Database", "before_relaxation": {"space_group": "P6_3/mmc", "cell": {"a": 3.585, "c": 15.5}, "sites": [["Ga", "4f", "1/3", "2/3", 0.17], ["S", "4f", "1/3", "2/3", 0.6]]}}, "values": {"volume_Å3_per_atom": 22.95, "density_g_per_cm3": 3.68, "formation_energy_eV_per_atom": -0.756, "band_gap_eV": 2.12, "least_direct_gap_eV": 2.14, "magnetic_order": "none"}, "measured": ["Measured at an unlisted temperature: a = 3.585 Å and c = 15.500 Å (Wyckoff, Crystal Structures, volume 1, 1963; COD 9008966). The relaxed volume is 6.4% larger. In the measured cell, the relaxed fractional coordinates put every atom within 0.14 Å of its measured place."], "notes_on_the_results": {"notes": ["Relaxed GaS: space group P6_3/mmc, 8 atoms in the primitive cell, 22.95 Å³ per atom, 3.68 g/cm³", "Neighbours: Ga has 3 S at 2.34 Å and 1 Ga at 2.45 Å [GaS₃, with angles of 101°]. S has 3 Ga at 2.34 Å.", "The strongest bonds, judged by their lengths, form layers, and the shortest contact between those is S–S at 4.12 Å.", "Formation energy: −0.756 eV per atom, from α-Ga (space group Cmce) and orthorhombic S₈ (space group Fddd).", "Magnetism: no moments survive from a start with parallel spins.", "Band gap (r²SCAN-L): 2.12 eV, indirect, from Γ to M. The least direct gap is 2.14 eV, at Γ."]}, "run_times": {"this_calculation": ["VASP, r²SCAN-L single point (8 atoms, 50 k-points, spin-polarised, light settings): 2.7 min on 4 vCPUs (AMD EPYC).", "The learned potential PET-OMat, finite-difference Hessian to precondition DFT's relaxation, 2 runs (8 atoms): 7 to 9 s each on 4 vCPUs.", "VASP, r²SCAN-L relaxation (8 atoms, 50 k-points, 5 steps): 9.6 min on 4 vCPUs (AMD EPYC).", "VASP, r²SCAN-L relaxation (8 atoms, 128 k-points, 6 steps): 7.4 min on 16 vCPUs (AMD EPYC).", "VASP, r²SCAN-L single point with band energies (8 atoms, 98 k-points, bands at 60 k-points): 3.1 min on 16 vCPUs (AMD EPYC).", "Together these used 3.6 vCPU-hours."]}}